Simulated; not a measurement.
{"formula": "VMoPd4", "space_group": "Pmmm", "property": "electric field gradients and quadrupole couplings", "method": {"name": "r²SCAN", "program": "our DFT code", "known_error": "In our tests on 74 crystals, none a known magnet or with a U, 83 quadrupole couplings lay typically 10% from the measured ones, but small ones can be far off, and in four salts with nearly degenerate d orbitals Fe's Mössbauer splittings were mostly 1.6 to 3 times too large."}, "notes": ["The gradients are for atoms at rest. Vzz is the tensor's principal value of largest size. A coupling is the size of eQVzz/h, for the isotope's tabulated quadrupole moment Q (Stone, IAEA, INDC(NDS)-0833, 2021). A site's number counts its element's sites in the structure's order.", "The remaining notes are on the crystal's structure and ground state.", "r²SCAN can give a metal moments that are too large, or that the real one lacks, and can choose the wrong order."], "caution": "Some of these results are doubtful; see the notes after them.", "structure": {"cell": {"a": 2.745, "b": 3.883, "c": 8.223}, "sites": [["V", "1a", 0, 0, 0], ["Mo", "1h", 0.5, 0.5, 0.5], ["Pd", "2q", 0, 0, 0.334], ["Pd", "2t", 0.5, 0.5, 0.1636]], "relaxed_in": "r²SCAN", "starting_structure": "a calculated one from the Open Quantum Materials Database"}, "values": {"sites": {"V": {"Vzz_1e21_V_per_m2": 2.87, "asymmetry": 0.27, "Vzz_axis": "along c (towards a neighbouring Pd)", "isotope": "51V", "quadrupole_coupling_size_MHz": 3.61, "highest_NQR_line_MHz": 0.768}, "Mo": {"Vzz_1e21_V_per_m2": -2.23, "asymmetry": 0.34, "isotope": "95Mo", "quadrupole_coupling_size_MHz": 1.19, "highest_NQR_line_MHz": 0.348}, "Pd1": {"Vzz_1e21_V_per_m2": -4.7, "asymmetry": 0.41, "isotope": "105Pd", "quadrupole_coupling_size_MHz": 75.0, "highest_NQR_line_MHz": 21.8}, "Pd2": {"Vzz_1e21_V_per_m2": 3.38, "asymmetry": 0.4, "isotope": "105Pd", "quadrupole_coupling_size_MHz": 53.9, "highest_NQR_line_MHz": 15.7}}}, "ground_state": {"method": "r²SCAN", "program": "our DFT code", "energy_above_hull_meV_per_atom": 10, "magnetic_order": "antiferromagnetic"}, "notes_on_the_results": {"notes": ["By Löwdin's projections, V's d orbitals hold 3.77 electrons, and dxy + dx²−y² − (dxz + dyz)/2 − dz² is +0.25, with z along the axis of Vzz. These counts move charge from anions to cations, so they compare only between sites with like neighbours, and to about 0.03 electron. A positive imbalance makes Vzz more positive, but uneven p orbitals, which aren't counted, often outweigh it.", "The gradient at Pd1 and Pd2 is what is left of large parts that cancel. In our repeats of gradients over 0.3 × 10²¹ V/m² that passed our other checks, our DFT code's and VASP's sizes differed by over a quarter at 3 of 36 sites of Pd and 12 of 55 of Pt.", "At Mo, Pd1 and Pd2, a coarser mesh of k-points may change the gradient by up to a quarter, or by 0.04 × 10²¹ V/m² where it is small.", "The gradients are those of the magnetic state, whose order, uneven filling of the orbitals or slight distortion can give a site a gradient or an asymmetry that the structure's symmetry forbids. Where it makes a site's atoms differ, the largest is given. Vzz runs from −2.23 to −2.03 at Mo and from −4.70 to −4.52 at Pd1. An NQR line leaves out the hyperfine field of that order, which would split it."]}, "run_times": {"this_property": ["Our DFT code, r²SCAN single point with electric field gradients, 2 runs (24 atoms, spin-polarised): 89 s (297 k-points) and 2.0 min (585 k-points) on 16 vCPUs (AMD EPYC).", "Our DFT code, r²SCAN single point (24 atoms, 384 k-points, spin-polarised): 2.8 min on 16 vCPUs (AMD EPYC).", "Together these used 1.7 vCPU-hours."]}}